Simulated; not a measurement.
{"subject": "Segregation of O as an interstitial to the metastable form of the coincidence interface of IrAl(110) with O-terminated α-quartz SiO2(0001)", "series": ["Guests as interstitials at the metastable form of the coincidence interface of IrAl(110) with O-terminated α-quartz SiO2(0001), in which the guest changes", "O as an interstitial at the interfaces of IrAl (CsCl type), in which the other material or the faces that meet changes"], "method": "Plane-wave PAW r²SCAN, at a cutoff of 570 eV, with no spin–orbit coupling, zero-point energy or entropy. The periodic cell has 228 sites and one guest for every 1.27 nm² of the interface, 8.5 Å from its images. Its size is fixed, and its second interface, whose atoms are held, is 12.9 Å away across the IrAl. The learned potential PET-MAD proposed forms at the interface from 78 starts. r²SCAN relaxed 7 of those forms, mostly the likeliest to be lowest. The perfect crystal, in a cell of 128 sites, was searched likewise. The potential also started the guest on the host's sites, with that atom pushed into a hole or onto the face, and in further holes. Forms that DFT found lower from those are included. Throughout, the perfect crystal included, the guest is an added atom. It may prefer another sort of site, which isn't compared here. A guest beside a vacancy wasn't tried, and a large one may lie lower there. Nor was it tried on the sites of the SiO2 or inside that, where it may lie lower. Relaxations ran to 0.015 eV/Å, looser than the program's default, on 3 k-points with a Gaussian smearing of 0.25 eV. Each energy is a single point on 19 k-points, at a smearing of 0.15 eV, with a search for lower electronic states, extrapolated to no smearing. In those the program solves a few k-points and interpolates to the rest, which isn't its default, and the search's trials take a coarser mesh. The other cells' meshes are about as dense. The other methods are such single points on r²SCAN's lowest structures, scaled to their own volume of IrAl: PBEsol (510 eV, lengths × 0.9984) and RPBE (510 eV, lengths × 1.0128). Neighbours are an element's atoms up to 1.25 times as far as its nearest. A segregation energy is a form's energy less that of the guest's lowest form in the perfect crystal, so a negative one means that the interface binds it. The perfect crystal's lowest form was also relaxed in r²SCAN in a cell of 432 sites. That changes its lowest energy by -0.19 eV in r²SCAN, and the segregation energies count from there. PBEsol and RPBE take r²SCAN's change. Whether the guest would dissolve or precipitate isn't tested.", "known_errors": "In our tests on 6 cases at interfaces, twice the area moved the lowest segregation energy by 0.04 eV on average (8% of the mean size, and at most 0.11 eV), and the change in the work of separation by 0.07 eV on average (8% of the mean size, and at most 0.18 eV). Harder searches on other potentials found a form over 0.05 eV lower, in the bulk or at the interface, in none of 20 random cases, and on the faces in 4 of 20. None of those tests had a compound wire or SiO2. An added guest in a conducting compound has many forms. Perfect IrAl is barely stable against vacancies, and in r²SCAN slightly unstable. ", "lab_check": "Too few measurements could be compared to pass or fail our segregation energies at interfaces. Against the only one, a loosely measured enthalpy at Al's interface with Al₂O₃, r²SCAN bound the guest too weakly, by 57% of the measured size.", "clean_interface": {"method": "r²SCAN", "surface_cells_of_wire_and_partner": [10, 6], "angle_between_their_shortest_lattice_vectors_deg": 0.0, "wire_strain_percent": 0, "partner_principal_strains_percent": [1.4, -0.6], "wire_thickness_A": 12.9, "partner_thickness_A": 11.5, "wire_atoms_in_a_full_layer": 20, "wire_atoms_added_at_the_interface": 6, "wires_outer_layers": [{"atoms": 6, "spacing_from_the_partners_first_layer_A": 0.52}, {"atoms": 20, "spacing_from_the_partners_first_layer_A": 2.44}], "pairs_across_the_interface": {"Al-O": {"shortest_A": 1.7, "within_2.24_A": {"pairs_per_nm2": 13.4, "mean_A": 1.83}}, "Al-Si": {"shortest_A": 3.05}, "Ir-O": {"shortest_A": 2.27, "within_2.48_A": {"pairs_per_nm2": 0.8, "mean_A": 2.27}}, "Ir-Si": {"shortest_A": 3.68}}, "work_of_separation_J_m2": 6.34, "parted_face": "The faces keep the interface's own arrangement or number of atoms, so they aren't both perfect.", "work_of_adhesion_against_a_perfect_face_J_m2": 5.12, "work_of_parting_one_layer_within_the_wire_J_m2": 3.81, "bonds_that_the_partners_bare_face_formed_A": {"O-O": [1.61, 1.61, 1.61, 1.61, 1.62, 1.62]}, "partner": "Every layer of it has distorted, by 0.19 to 0.88 Å.", "found_by": "learned potentials' searches over translations and the number of the wire's formula units, with the lowest forms relaxed in r²SCAN. The orientation and termination were chosen, and the interface was kept sharp.", "antisites": "The clean interface already has Ir on sites of the crystal's Al (1.3 to 1.4 Å from the plane). Sites here are named by their atoms in the clean cell. So a guest or vacancy in such an atom's place is really on the other sublattice, and its binding includes that antisite's removal, while the other element in its place restores the crystal's order."}, "doubts": ["Some of these results are doubtful; see the notes after them."], "in_the_perfect_crystal": [{"form": "interstitial", "r²SCAN": {"nearest_site_of_the_clean_cell_A": 1.65, "guest_to_neighbours_A": {"Al": [1.8, 1.8], "Ir": [2.01, 2.01]}, "guest_Voronoi_volume_A3": 9.0, "largest_move_of_the_host_A": 0.36, "guest_Bader_charge_e": -1.49}}], "at_the_interface": [{"form": "interstitial, 0.5 Å from the plane, towards the SiO2", "such_places_per_nm2": 0.79, "r²SCAN": {"nearest_site_of_the_clean_cell_A": 2.05, "guest_to_neighbours_A": {"Al": [1.79, 1.82], "Ir": [2.18]}, "guest_Voronoi_volume_A3": 12.0, "largest_move_of_the_host_A": 0.32, "guest_Bader_charge_e": -1.5, "segregation_energy_eV": -3.78}}, {"form": "interstitial, on the plane", "such_places_per_nm2": 0.79, "r²SCAN": {"nearest_site_of_the_clean_cell_A": 1.81, "guest_to_neighbours_A": {"Al": [1.84, 1.93, 1.96], "Ir": [2.2]}, "guest_Voronoi_volume_A3": 14.3, "largest_move_of_the_host_A": 0.41, "guest_Bader_charge_e": -1.6, "segregation_energy_eV": -3.77}}, {"form": "interstitial, 0.5 Å from the plane, towards the SiO2", "such_places_per_nm2": 0.79, "r²SCAN": {"nearest_site_of_the_clean_cell_A": 1.76, "guest_to_neighbours_A": {"Al": [1.77, 1.78], "Ir": [2.12]}, "guest_Voronoi_volume_A3": 11.6, "largest_move_of_the_host_A": 0.55, "guest_Bader_charge_e": -1.5, "segregation_energy_eV": -3.64}}, {"form": "interstitial, 0.8 Å from the plane", "such_places_per_nm2": 0.79, "r²SCAN": {"nearest_site_of_the_clean_cell_A": 1.61, "guest_to_neighbours_A": {"Al": [1.81, 1.87], "Ir": [2.21, 2.3]}, "guest_Voronoi_volume_A3": 12.1, "largest_move_of_the_host_A": 0.97, "guest_Bader_charge_e": -1.45, "segregation_energy_eV": -3.56}}, {"form": "interstitial, 0.2 Å from the plane", "such_places_per_nm2": 0.79, "r²SCAN": {"nearest_site_of_the_clean_cell_A": 1.88, "guest_to_neighbours_A": {"Al": [1.85, 1.93, 1.93], "Ir": [2.18]}, "guest_Voronoi_volume_A3": 14.0, "largest_move_of_the_host_A": 0.4, "guest_Bader_charge_e": -1.59, "segregation_energy_eV": -3.47}}, {"form": "interstitial, on the plane", "such_places_per_nm2": 0.79, "r²SCAN": {"nearest_site_of_the_clean_cell_A": 1.87, "guest_to_neighbours_A": {"Al": [1.87, 1.98], "Ir": [2.13, 2.16]}, "guest_Voronoi_volume_A3": 13.6, "largest_move_of_the_host_A": 0.27, "guest_Bader_charge_e": -1.35, "segregation_energy_eV": -3.46}}], "lowest_form": {"segregation_energy_eV": {"r²SCAN": -3.78, "PBEsol": -3.47, "RPBE": -3.29}, "agreement": "The methods agree on the sign. In r²SCAN, PBEsol and RPBE the interface binds the guest. They span 0.49 eV, or 13% of the largest."}, "cohesion": {"method": "The cell is parted between its two materials by 13 Å of vacuum, with a dipole correction, and relaxed. The change in the work of separation is the guest's energy on the faces less that in its lowest form at the interface (Rice and Wang's measure), so a positive one strengthens it and a negative one embrittles it. This is ideal brittle parting, with no plasticity, and it matters only as far as the guest gathers there. r²SCAN relaxed 2 of the potential's forms on the faces. The two materials stay joined at the cell's second interface.", "lab_check": "This sort missed its lab check, of the sign of a guest's effect on adhesion. With the guest in the lowest form that counted on either face, r²SCAN (in some cases r²SCAN+rVV10) had the right sign in 12 of 13 cases where it lowers a measured adhesion, and in 6 of 11 where it raises one (3 of 11 before we found values on oxides' faces unsound, and stopped counting them). With the guest kept on the wire's face those were 9 of 13 and 9 of 11. Most of the measurements are loose, and a bare face can be far more reactive than a real one.", "doubts": ["The bare oxygen-rich face is far more reactive than a real one, and the lowest way of pairing its oxygens wasn't searched for.", "Some of these results are doubtful; see the notes after them."], "with_the_guest_on_the_face_of_the_wire": {"form": "added, 1.1 Å beyond the outermost plane of the face of IrAl", "r²SCAN": {"guest_to_neighbours_A": {"Al": [1.73, 1.73]}, "largest_move_of_the_host_A": 1.82, "guest_Bader_charge_e": -1.72, "change_in_work_function_eV": -0.08, "segregation_energy_eV": -6.11}, "change_in_work_of_separation_eV_per_guest": {"r²SCAN": -2.33, "PBEsol": -2.13, "RPBE": -2.42}, "at_this_coverage": {"r²SCAN": {"J_m2": -0.29, "percent_of_the_clean_work": -4.6}}, "agreement": "The methods agree on the sign. In r²SCAN, PBEsol and RPBE it lowers the work of this parting, which may not be the easiest. They span 0.29 eV, or 12% of the largest."}, "with_the_guest_on_the_face_of_the_other_material": "No value is given. That parting may be the easier one.", "notes_on_the_results": {"doubts": ["In r²SCAN, on the faces, the cell without the guest is magnetic, which may be an artefact.", "The clean IrAl parts more easily within itself, so this isn't where the joint would break, and its own atoms may also gain by staying on the other face.", "So its faces are metastable, and the value of a guest that disturbs them is unsure by up to about 3.0 eV."]}}, "structure": {"about": "The lowest form at the interface, relaxed in r²SCAN, in Å, from the guest outwards. The interface is normal to z.", "cell": [[0.0, 8.467, 0.0], [-14.968, 0.0, 0.0], [-0.596, -0.987, 24.381]], "atoms": "O 0.00 0.00 0.00; Al 1.79 -0.03 0.01; Al -1.66 -0.71 0.18; Ir 0.12 -0.15 -2.17; O -2.25 0.50 1.33; O 1.85 -1.89 0.33; O 0.44 -1.24 2.43; Al -1.26 2.05 -1.40; Si -1.43 1.79 1.78; O -1.15 2.68 0.38; O -0.16 1.32 2.71; O 2.73 0.61 1.30; Ir 1.74 1.97 -1.94; Si 1.20 -2.50 1.74; Ir -1.33 -2.34 -1.88; Al 1.73 -2.37 -1.47; O -2.16 -2.27 1.02; Si 0.34 -0.02 3.49; Ir -2.79 -0.05 -2.13; Ir 3.17 -0.28 -2.19; O 0.18 -3.65 1.33; Al -1.09 -3.86 0.16; Al -1.35 -0.12 -4.19; Si 3.75 1.76 1.70; Al 1.68 -0.17 -4.18; O -2.25 2.89 2.64; O 1.78 0.23 4.17; Ir 0.20 1.94 -4.19; Ir 0.25 4.07 -2.18; O 2.35 -2.98 2.77; Si -3.43 -2.50 2.04; O -0.69 -0.49 4.65; Ir 0.15 -2.22 -4.21; O 2.98 3.02 2.33; Al -4.41 1.77 -1.37; Al 4.46 1.81 -1.49; O -4.29 -1.19 2.42; O 4.53 2.32 0.33; Al -4.27 -2.19 -2.03; Ir -2.93 3.97 -2.05; O -2.79 -3.10 3.39; O -4.84 2.30 0.43; O -3.18 0.20 4.38; Ir -2.83 1.99 -4.21; Ir -2.82 -2.27 -4.24; Ir 3.18 1.96 -4.24; Ir 3.23 4.15 -2.12; Al 4.82 -2.23 -2.03; O 4.90 1.30 2.73; Si -4.54 -0.08 3.56; Ir 3.20 -2.28 -4.25; O -4.43 -3.52 1.32; Si -2.09 -0.30 5.43; O -5.01 1.31 2.89; Si -2.22 3.94 3.86; Al -1.32 4.07 -4.13; Si 2.90 -0.35 5.19; Al -4.29 -0.13 -4.20; Al -4.59 4.02 -0.08; Al 1.69 4.11 -4.21; O 1.84 3.64 4.64; O 4.30 -0.62 4.42; O 5.68 -1.13 2.22; O -0.73 -4.33 4.41; Ir -5.84 -0.11 -2.22; Si 2.87 -4.33 3.49; Al 4.66 -0.15 -4.25; Ir 0.19 -0.15 -6.33; Al 4.90 4.02 -0.10; Si -5.88 1.84 1.65; Si 5.43 -0.07 3.41; Ir 6.13 -0.02 -2.21; O 2.45 -1.76 5.82; O 5.40 -3.54 1.25; Si 0.45 3.82 5.45; Al -1.32 1.97 -6.25; O 0.08 2.48 6.28; Al 1.67 1.96 -6.28; Al -1.30 -2.27 -6.28; O -3.21 3.42 5.03; O -2.57 -1.67 6.16; Al 1.68 -2.27 -6.28; O -1.95 0.82 6.58; Ir -2.81 -0.16 -6.33; O -6.91 0.75 1.11; Ir 3.17 -0.16 -6.35; Si 6.47 -2.42 1.67; O 3.08 0.72 6.38; Al -4.31 4.08 -4.17; O 4.33 -4.11 4.16; Al -7.27 -0.31 -0.18; O -5.66 -0.56 4.61; O 0.55 -3.42 6.50; Ir -5.82 4.06 -2.19; Ir -5.80 1.97 -4.25; Al 4.65 4.08 -4.20; Ir 0.18 4.07 -6.31; Ir -5.85 -2.26 -4.19; Si -0.98 1.86 7.32; Si 1.60 -2.34 7.07; Ir 6.12 3.97 -2.21; O 7.39 -1.95 0.40; O -6.69 3.15 2.15; Ir 6.14 1.97 -4.29; Ir 6.20 -2.26 -4.23; Al -7.30 2.00 -2.06; Al -4.29 1.97 -6.28; O 0.80 -1.11 7.74; Ir -7.38 -2.30 -1.83; Al -4.32 -2.27 -6.28; O 6.80 0.19 4.22; O 5.03 2.35 5.77; Ir -2.81 4.09 -6.32; Al 4.67 1.96 -6.33; O -5.60 -4.11 4.24; Al 4.66 -2.28 -6.31; Ir 3.18 4.07 -6.35; Si -4.69 3.87 5.48; Si 4.10 1.82 6.98; Si -3.58 -2.32 7.24; Si 5.46 3.78 5.15; Al -7.32 -0.13 -4.22; O -7.49 -2.92 2.83; Al -1.30 -0.15 -8.43; O -5.37 2.60 6.17; Ir -5.80 -0.16 -6.33; O -0.24 1.12 8.53; Ir 0.18 1.97 -8.40; Al 1.67 -0.16 -8.47; O -4.55 -3.39 6.56; Ir 0.20 -2.28 -8.40; O -1.96 3.00 7.95; O 3.31 3.07 7.60; Ir 6.16 -0.17 -6.36; Si -7.11 -0.37 5.30; O 6.86 3.53 4.38; Si -6.96 -4.33 3.41; Si 0.17 -0.36 9.01; Ir -2.80 1.96 -8.38; O 2.54 -3.02 8.19; Ir -2.81 -2.27 -8.39; Ir 3.18 1.94 -8.43; O -4.54 -1.21 7.93; O 5.64 -3.65 6.38; Ir 3.17 -2.27 -8.43; O -2.70 -3.03 8.40; Al -7.31 4.07 -4.24; Al -1.32 4.08 -8.45; Al -4.31 -0.15 -8.45; Ir -5.80 4.07 -6.34; O 5.50 -1.32 7.64; Al 1.68 4.08 -8.46; O 4.97 1.16 8.16; O -7.04 0.64 6.56; Al 4.68 -0.16 -8.48; O -1.06 -1.19 9.61; O -7.56 -1.81 5.87; Ir 6.16 4.08 -6.36; Si -6.25 1.85 7.27; Al -7.31 1.96 -6.30; Si 6.47 -2.44 7.02; Al -7.29 -2.28 -6.31; O 1.31 3.32 9.28; O -5.23 1.28 8.41; Si 2.69 -4.52 8.79; Si -4.77 -0.11 9.07; Si 5.17 -0.29 8.85; Al -4.30 4.08 -8.43; Si -2.24 -4.39 9.09; O 1.19 -0.18 10.29; Ir -5.81 1.95 -8.40; Ir -5.80 -2.27 -8.40; Al 4.66 4.07 -8.48; O 3.93 -0.79 9.71; O -3.41 0.05 9.95; Ir 0.20 -0.17 -10.52; Ir 6.16 1.96 -8.43; Ir 6.17 -2.29 -8.44; Al -1.32 -2.26 -10.48; Al 1.66 1.97 -10.49; Al -1.29 1.95 -10.56; Ir -2.79 -0.14 -10.47; Al 1.70 -2.31 -10.62; Ir 3.18 -0.17 -10.55; O -1.00 -4.45 10.19; O -7.27 2.86 8.00; Al -2.16 -0.94 10.93; Ir 0.17 4.11 -10.50; O -3.36 3.62 10.21; Al 0.72 3.28 10.90; Al 7.65 -0.15 -8.46; Al -4.30 1.97 -10.48; O -7.56 -3.00 8.23; Al -4.29 -2.29 -10.51; Ir -2.81 4.07 -10.51; O 3.64 -4.43 10.12; Ir 3.20 4.06 -10.52; Al 4.68 1.94 -10.63; O 6.43 -0.11 9.89; Al 4.70 -2.28 -10.57; O -5.88 -0.56 10.21; Al 1.11 -1.27 11.71; Ir -0.35 1.17 11.89; Ir -5.81 -0.16 -10.51; Al 7.67 4.08 -8.46; Al 4.03 -1.04 11.44; Ir 2.43 1.17 11.87; Al -1.99 3.08 11.63; Ir 6.16 -0.16 -10.53; Ir -0.54 -3.10 11.88; O -5.97 -4.28 9.92; Ir -3.46 1.09 11.89; Si -7.35 -4.37 9.04; Ir 2.70 -3.20 11.82; Al -4.95 3.25 11.09; Al 4.12 3.00 11.51; Ir -5.80 4.08 -10.49; Ir -3.36 -3.02 11.91; Al -4.92 -1.11 11.75; O 6.43 -4.62 10.13; Ir 6.17 4.06 -10.56; Ir 5.69 1.03 11.82; Al 7.68 1.94 -10.54; Al 7.68 -2.27 -10.53; Ir 5.70 -3.02 11.87; Ir -6.31 1.20 11.89; Al -7.65 -1.05 11.11; Ir -6.36 -3.15 11.89; Al 7.04 3.13 11.67"}, "notes_on_the_results": {"doubts": ["The clean interface is only metastable. ", "In r²SCAN, at the interface, the cell without the guest is magnetic, which may be an artefact."]}, "run_times": ["relaxations with the learned potential PET-MAD, which propose the guest's sites, 4 runs (128 to 228 atoms): 138 to 1,117 s each on 16 vCPUs (AMD EPYC).", "r²SCAN relaxation, 3 runs (128 to 129 atoms): 139 to 208 s each on 8 vCPUs (AMD EPYC).", "r²SCAN single point, with a search for lower electronic states, in the DFT code, 10 runs (128 to 229 atoms): 34 to 249 s each on one H200.", "r²SCAN single point, with a search for lower electronic states, in the DFT code, 5 runs (129 to 433 atoms): 40 to 147 s each on one H100.", "PBEsol stresses of the perfect crystal, for its lattice, in the DFT code (2 atoms): 8 s on 16 vCPUs (AMD EPYC).", "PBEsol single point, with a search for lower electronic states, in the DFT code, 2 runs (128 to 129 atoms): 133 to 143 s each on 16 vCPUs (AMD EPYC).", "RPBE stresses of the perfect crystal, for its lattice, in the DFT code (2 atoms): 8 s on 16 vCPUs (AMD EPYC).", "RPBE single point, with a search for lower electronic states, in the DFT code (129 atoms): 92 s on 16 vCPUs (AMD EPYC).", "RPBE single point, with a search for lower electronic states, in the DFT code, 4 runs (128 to 229 atoms): 27 to 86 s each on one H200.", "r²SCAN relaxation, 2 runs (228 atoms): 20 to 34 s each on one H200.", "r²SCAN relaxation, 12 runs (228 to 229 atoms): 277 to 599 s each on 16 vCPUs (AMD EPYC, Intel Xeon).", "PBEsol single point, with a search for lower electronic states, in the DFT code, 4 runs (228 to 229 atoms): 28 to 58 s each on one H200.", "RPBE single point, with a search for lower electronic states, in the DFT code (229 atoms): 353 s on 32 vCPUs (AMD EPYC).", "r²SCAN relaxation, 3 runs (228 to 433 atoms): 24 to 27 s each on one H100.", "PBEsol single point, with a search for lower electronic states, in the DFT code (229 atoms): 46 s on one H100.", "RPBE single point, with a search for lower electronic states, in the DFT code (229 atoms): 52 s on one H100.", "r²SCAN single point, with a search for lower electronic states, in the DFT code (128 atoms): 322 s on 16 vCPUs (AMD EPYC)."]}